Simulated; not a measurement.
{"formula": "CoGa2S4", "space_group": "I-4", "property": "pair of antisites", "of": {"defect": "Co and Ga on each other's sites", "charge": 0}, "method": {"name": "r²SCAN supercell, relaxed in a fixed cell", "program": "dft", "known_error": "It wasn't checked against measurement; in our tests larger cells changed it by up to 0.52 eV, and may change it by more where the two atoms aren't neighbours or leave their sites."}, "notes": ["Two nearby atoms of unlike elements, from among Co and Ga, were exchanged in an antiferromagnetic supercell of 70 atoms that repeats every 11.7 Å, and all atoms were relaxed in the fixed cell.", "Only the neutral defect was calculated, though in a crystal with a gap a charged one may cost less.", "An element's sites are numbered in the order in which the structure lists them.", "The remaining notes are on the crystal's structure and ground state.", "r²SCAN can choose the wrong magnetic order, or give one to a crystal that really has none."], "caution": "The crystal's structure or ground state is in some doubt; see the notes after the results.", "structure": {"cell": {"a": 5.275, "c": 10.401}, "sites": [["Co", "2a", 0, 0, 0], ["Ga", "2b", 0, 0, 0.5], ["Ga", "2c", 0, 0.5, 0.25], ["S", "8g", 0.2452, 0.2546, 0.872]], "relaxed_in": "r²SCAN", "starting_structure": "a calculated one from the Materials Project"}, "values": {"energy_to_exchange_two_nearby_atoms_eV": 0.27}, "ground_state": {"method": "r²SCAN", "program": "dft", "energy_above_hull_meV_per_atom": 0, "magnetic_order": "antiferromagnetic"}, "notes_on_the_results": {"notes": ["The cheapest pair is Co–Ga1 (3.73 Å), whose exchange takes 0.27 eV.", "The mean distance to the atoms that were nearest to each site goes from 2.29 to 2.30 Å with Ga on Co's site (4 S) and from 2.29 to 2.28 Å with Co on Ga1's site (4 S).", "The exchanged atoms' moments: Co +2.3 μB, against +2.3 on its own site. Each is counted in a sphere whose size follows the atom's shortest bond, so part of a change can come from that. The crystal's gap in r²SCAN is 1.60 eV, and the swap leaves no level deep in it, and no free electrons or holes. Its filled levels lie up to about 0.2 eV above the valence band.", "A learned potential (PET-OMat) gave DFT its first guesses, and found no other low minimum by pushing the atoms around this pair, leaving aside any in which it goes back. Also relaxed: Co–Ga2 (3.70 Å), 0.05 eV higher.", "The remaining notes are on the crystal's structure and ground state.", "Without a U, the gap in r²SCAN of a compound with moments on an open d shell can be several times too narrow."]}, "run_times": {"this_property": ["The learned potential PET-OMat, relaxations of a supercell with an antisite pair (70 atoms, 2 defect positions): 22 s on 16 vCPUs (Intel Xeon).", "r²SCAN relaxation in a fixed cell, 4 runs (70 atoms, 8 k-points, spin-polarised, 4 steps): 58 to 74 s each on 16 vCPUs (AMD EPYC), summing to 4.5 min.", "r²SCAN single point, 6 runs (spin-polarised): from 11 s (14 atoms, 40 k-points) to 93 s (70 atoms, 18 k-points) on 16 vCPUs, summing to 5.1 min.", "Together these used 2.6 vCPU-hours.", "Its runs, timed or not, include those on the perfect crystal."]}}